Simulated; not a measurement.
{"stack_from_the_bottom_up": "Cu(001) | Rh(001)", "subject": "The electrical resistance and the adhesion of a clean, sharp join of two conductors, as at the floor of a via in a chip's wiring.", "series": ["Sharp joins of Cu and Rh (what changes is their faces or their orientation, and with those the strains of the match)", "Sharp joins with Cu(001) (what changes is the other conductor, and with it the match of the lattices)", "Sharp joins with Rh(001) (what changes is the other conductor, and with it the match of the lattices)"], "method": {"structure": "Plane-wave PAW r²SCAN in our DFT code, at 0 K, with a smooth cutoff centred on 450 eV and no spin–orbit coupling. The slab has 115 atoms and 64 Å², with vacuum beyond it and a dipole correction. Its crystals share one plane lattice, at which each bulk was relaxed along the normal. Each lead's outer planes keep that bulk's spacing, and the upper ones move as one block. The rest was relaxed with 12 k-points in the plane and 0.2 eV of Gaussian smearing, without spin.", "search": "The learned potentials PET-MAD-XS and PET-MAD proposed forms, in 360 relaxations and short anneals. Those varied each crystal's translation and twin, and the number of each lead's atoms at its face (by whole formula units), which come from or go to its bulk. 2 of 2 independent searches ended within 0.01 J/m² of PET-MAD's lowest. r²SCAN relaxed 6 forms, and the lowest that kept both leads' crystals whole is given, whose start PET-MAD had put 0.04 J/m² over its own. The faces, their terminations and orientation, and the repeat were chosen, and not searched. The interfaces were kept sharp, so mixing and reaction weren't tried.", "resistance": "Landauer transmission at zero bias between two semi-infinite perfect crystals, from plane-wave PAW DFT in our DFT code, in r²SCAN, PBEsol and LAK (the meta-GGA of Lebeda, Aschebrock and Kümmel), all on one structure. The junction's potential comes from a slab of 219 atoms, with about 15 Å or more of each crystal, k-points that span 38 Å or more, a Gaussian smearing of 0.1 eV and no search for lower electronic states. Each crystal's potential comes from a bulk run of its own. The plane waves fade out smoothly around 450 eV in r²SCAN, 360 eV in PBEsol and 570 eV in LAK. The conductance per area, G, is averaged over the electrons' energies at 300 K, with the atoms at rest, and is summed over 721 inequivalent k-points in r²SCAN, which the program refined. With G₁ and G₂ the perfect crystals' ballistic conductances, the specific resistance is 1/G − (1/G₁ + 1/G₂)/2, a formula that takes the arriving electrons' directions to be randomised. 1 fΩ m² is 10⁻¹⁵ Ω m².", "adhesion": "The work of adhesion parts two materials. A bare lead is left with a perfect, pure face, for which any atoms come from or go to its bulk. Each half keeps the stack's plane lattice, and was shaken and relaxed by r²SCAN, with no search for reconstructions. The energies are single points with 28 k-points and 0.15 eV of smearing, extrapolated to none, each with a search for lower electronic states, which tries other magnetic orders in r²SCAN only. PBEsol and RPBE use r²SCAN's structures, scaled evenly to their own mean volume of the two leads."}, "checks_and_errors": {"resistance": "This method missed its lab check. On sharp joins of 27 pairs of elemental metals, the main method differed from the resistances measured in cold, mostly sputtered multilayers by a factor of 1.8 on average, with 16 too high, and several off by over threefold. A magnet counted by a quarter of the sum of its two spins' resistances. Without the 4 pairs that mix most in those samples the mean factor was 1.6. Where two pairs' measurements differ by over 75%, it ordered them rightly 83% of the time. Through a layer of h-BN it was many orders of magnitude under the one measurement, whose transferred sheet may not have been in clean contact. We found no usable measurement for a conducting liner, a residue or a compound's join. As a second code, SIESTA with TBtrans repeated 88 of our smaller junctions in PBEsol, on the same structures and by the same formula. Of those, 53 had a liner or residue, and 81 were drawn at random. It gave no result on 2 more. It hadn't finished 2 more. Our DFT code's whole resistance differed from SIESTA's by a median 1.9%, and by at most 17%.", "adhesion": "Works of adhesion missed our lab check, on 12 similar pairs, nearly all with Cu. Clean cells at 0 K differed from the measurements, most of which were made hot, by 99% of their size on average (10 too high).", "our_tests_of_these_stacks": "In 12 stacks, longer leads with refined k-points moved the resistance by under 4%, but by 9% through graphene. In eight, denser k-points moved the work by under 1%. Relaxing 4 Å more of each lead moved the work by up to 3%, and the resistance by up to 4% in six joins and by 5, 9 and 21% through three crystalline films. In 12 joins drawn at random, a search of twice the effort from another seed found a form over 0.01 J/m² lower once, by 0.02 J/m². Another orientation can change both values far more.", "limits": "A real join is often rough, mixed or contaminated. A small repeat has no widely spaced misfit dislocations, and fixes the crystals' orientation and strain."}, "layers_in_r²SCAN": {"lower Cu": {"crystal": "fcc", "surface_cells": 10, "principal_strains_in_the_plane_percent": [0.4, 0.4], "strain_along_the_normal_percent": -0.6}, "upper Rh": {"crystal": "fcc", "surface_cells": 9, "principal_strains_in_the_plane_percent": [-0.4, -0.4], "strain_along_the_normal_percent": 0.4, "least_angle_between_its_closest_rows_and_those_of_the_crystal_below_deg": 18}, "atoms_added_to_the_lower_and_the_upper_lead's_perfect_face": [0, 0]}, "resistance": {"by_method": {"r²SCAN": {"specific_resistance_fOhm_m2": 0.555, "conductance_per_fOhm_m2": 0.822, "perfect_crystal's_ballistic_conductance_per_fOhm_m2": {"lower Cu": 1.1, "upper Rh": 2.41}, "percent_of_channels_reflected": {"lower Cu": 25.4, "upper Rh": 65.9}, "percent_that_must_reflect_for_want_of_a_channel_at_the_same_wavevector_of_this_cell": {"lower Cu": 0.0, "upper Rh": 54.0}, "program's_estimate_of_the_k_sum's_error_in_the_conductance_percent": 0.5}, "PBEsol": {"specific_resistance_fOhm_m2": 0.584, "conductance_per_fOhm_m2": 0.8027, "perfect_crystal's_ballistic_conductance_per_fOhm_m2": {"lower Cu": 1.1, "upper Rh": 2.4}, "percent_of_channels_reflected": {"lower Cu": 27.3, "upper Rh": 66.5}, "percent_that_must_reflect_for_want_of_a_channel_at_the_same_wavevector_of_this_cell": {"lower Cu": 0.0, "upper Rh": 54.0}, "program's_estimate_of_the_k_sum's_error_in_the_conductance_percent": 0.6}, "LAK": {"specific_resistance_fOhm_m2": 0.529, "conductance_per_fOhm_m2": 0.838, "perfect_crystal's_ballistic_conductance_per_fOhm_m2": {"lower Cu": 1.09, "upper Rh": 2.42}, "percent_of_channels_reflected": {"lower Cu": 23.3, "upper Rh": 65.4}, "percent_that_must_reflect_for_want_of_a_channel_at_the_same_wavevector_of_this_cell": {"lower Cu": 0.0, "upper Rh": 55.0}, "change_in_the_resistance_on_every_other_k_point_percent": 4.4}}, "range_across_methods_as_percent_of_their_mean": 9.9, "what_it_adds_to_a_via_of_10_by_10_nm_in_r²SCAN_ohm": 5.55, "specific_resistance_if_the_join_scattered_every_electron_at_random_from_r²SCAN's_leads_fOhm_m2": 0.662}, "adhesion": {"lower Cu | upper Rh": {"work_of_adhesion_J_m2": {"r²SCAN": 3.38, "PBEsol": 3.55, "RPBE": 2.52}, "work_functions_of_the_parted_faces_in_r²SCAN_eV": {"lower half": 4.53, "upper half": 5.12}}}, "other_low_forms": [{"r²SCAN_energy_over_the_given_form_J_m2": 0.009, "atoms_added_to_the_lower_and_the_upper_lead's_perfect_face": [-1, 0], "r²SCAN_specific_resistance_fOhm_m2": 0.59}], "bonds_and_charges_in_r²SCAN": {"lower Cu | upper Rh": {"spacing_of_the_two_first_layers_A": 2.09, "their_ranges_of_heights_A": [0.26, 0.11], "pairs_of_the_two_materials": {"Cu-Rh": {"shortest_A": 2.42, "within_3.29_A": {"per_nm2": 49.6, "mean_A": 2.75}}}, "atoms_at_the_interface": {"lower Cu": {"Cu": {"atoms": 10, "mean_bader_charge_e": 0.07, "mean_hirshfeld_moment_muB": 0.0}}, "upper Rh": {"Rh": {"atoms": 9, "mean_bader_charge_e": -0.09, "mean_hirshfeld_moment_muB": 0.14}}}}, "the leads' deeper relaxed planes": {"lower Cu": {"Cu": {"atoms": 30, "mean_bader_charge_e": 0.0, "mean_hirshfeld_moment_muB": 0.0}}, "upper Rh": {"Rh": {"atoms": 18, "mean_bader_charge_e": 0.0, "mean_hirshfeld_moment_muB": 0.02}}}, "net_bader_charge_e_per_nm2": {"lower Cu": 1.2, "upper Rh": -1.2}}, "notes": ["r²SCAN found moments of up to 0.4 μB in the stack, counting the slab's far faces. The other methods' single points lost them, so those moments may be an artefact of r²SCAN."], "structure": {"about": "The relaxed slab. Its first 30 atoms and its next 18 are perfect crystal, which the lower and the upper lead continue.", "cell_A": [[8.0289, 0.0, 0.0], [0.0, 8.0289, 0.0], [0.0, 0.0, 34.0]], "atoms_A": [["Cu", 0.0, 4.014, 10.054], ["Cu", 0.803, 6.423, 10.054], ["Cu", 1.606, 0.803, 10.054], ["Cu", 2.409, 3.212, 10.054], ["Cu", 3.212, 5.62, 10.054], ["Cu", 4.014, 0.0, 10.054], ["Cu", 4.817, 2.409, 10.054], ["Cu", 5.62, 4.817, 10.054], ["Cu", 6.423, 7.226, 10.054], ["Cu", 7.226, 1.606, 10.054], ["Cu", 6.423, 3.212, 8.277], ["Cu", 7.226, 5.62, 8.277], ["Cu", 0.0, 0.0, 8.277], ["Cu", 0.803, 2.409, 8.277], ["Cu", 1.606, 4.817, 8.277], ["Cu", 2.409, 7.226, 8.277], ["Cu", 3.212, 1.606, 8.277], ["Cu", 4.014, 4.014, 8.277], ["Cu", 4.817, 6.423, 8.277], ["Cu", 5.62, 0.803, 8.277], ["Cu", 4.817, 2.409, 6.5], ["Cu", 5.62, 4.817, 6.5], ["Cu", 6.423, 7.226, 6.5], ["Cu", 7.226, 1.606, 6.5], ["Cu", 0.0, 4.014, 6.5], ["Cu", 0.803, 6.423, 6.5], ["Cu", 1.606, 0.803, 6.5], ["Cu", 2.409, 3.212, 6.5], ["Cu", 3.212, 5.62, 6.5], ["Cu", 4.014, 0.0, 6.5], ["Rh", 5.372, 5.343, 24.971], ["Rh", 0.02, 5.343, 24.971], ["Rh", 2.696, 5.343, 24.971], ["Rh", 5.372, 2.667, 24.971], ["Rh", 0.02, 2.667, 24.971], ["Rh", 2.696, 2.667, 24.971], ["Rh", 5.372, 8.019, 24.971], ["Rh", 0.02, 8.019, 24.971], ["Rh", 2.696, 8.019, 24.971], ["Rh", 6.711, 4.005, 26.878], ["Rh", 1.358, 4.005, 26.878], ["Rh", 4.034, 4.005, 26.878], ["Rh", 6.711, 1.329, 26.878], ["Rh", 1.358, 1.329, 26.878], ["Rh", 4.034, 1.329, 26.878], ["Rh", 6.711, 6.681, 26.878], ["Rh", 1.358, 6.681, 26.878], ["Rh", 4.034, 6.681, 26.878], ["Cu", 6.361, 7.474, 17.09], ["Cu", 7.467, 1.665, 17.078], ["Cu", 0.012, 4.016, 17.104], ["Cu", 0.559, 6.373, 17.084], ["Cu", 1.651, 0.565, 17.073], ["Cu", 2.521, 2.908, 17.332], ["Cu", 2.919, 5.515, 17.334], ["Cu", 4.003, 0.0, 17.105], ["Cu", 5.118, 2.503, 17.331], ["Cu", 5.53, 5.109, 17.333], ["Cu", 4.765, 6.432, 15.396], ["Cu", 5.628, 0.902, 15.357], ["Cu", 6.435, 3.265, 15.393], ["Cu", 7.127, 5.632, 15.359], ["Cu", -0.006, 0.0, 15.313], ["Cu", 0.904, 2.4, 15.355], ["Cu", 1.6, 4.767, 15.391], ["Cu", 2.397, 7.126, 15.357], ["Cu", 3.263, 1.596, 15.388], ["Cu", 4.018, 4.013, 15.532], ["Cu", 3.213, 5.585, 13.609], ["Cu", 4.014, -0.001, 13.613], ["Cu", 4.818, 2.444, 13.609], ["Cu", 5.586, 4.818, 13.61], ["Cu", 6.395, 7.241, 13.606], ["Cu", 7.24, 1.633, 13.607], ["Cu", 0.001, 4.015, 13.613], ["Cu", 0.787, 6.396, 13.606], ["Cu", 1.631, 0.787, 13.607], ["Cu", 2.445, 3.212, 13.608], ["Cu", 1.603, 4.811, 11.831], ["Cu", 2.408, 7.216, 11.839], ["Cu", 3.218, 1.602, 11.832], ["Cu", 4.015, 4.015, 11.812], ["Cu", 4.811, 6.426, 11.83], ["Cu", 5.621, 0.813, 11.839], ["Cu", 6.426, 3.218, 11.831], ["Cu", 7.216, 5.621, 11.838], ["Cu", -0.001, 0.0, 11.846], ["Cu", 0.813, 2.408, 11.839], ["Rh", 1.301, 1.388, 19.317], ["Rh", 3.975, 1.323, 19.27], ["Rh", 6.652, 1.268, 19.317], ["Rh", 1.418, 6.742, 19.314], ["Rh", 4.098, 6.689, 19.262], ["Rh", 6.772, 6.621, 19.314], ["Rh", 1.35, 4.067, 19.265], ["Rh", 4.031, 4.006, 19.208], ["Rh", 6.714, 3.942, 19.263], ["Rh", 2.705, 0.007, 21.145], ["Rh", 5.363, 8.002, 21.145], ["Rh", 0.02, 8.019, 21.139], ["Rh", 2.719, 5.352, 21.12], ["Rh", 5.38, 5.32, 21.12], ["Rh", 0.036, 5.334, 21.145], ["Rh", 2.689, 2.691, 21.121], ["Rh", 5.35, 2.66, 21.122], ["Rh", 0.003, 2.677, 21.144], ["Rh", 4.032, 6.677, 23.066], ["Rh", 6.707, 6.682, 23.068], ["Rh", 1.357, 6.678, 23.068], ["Rh", 4.035, 4.005, 23.066], ["Rh", 6.707, 4.007, 23.066], ["Rh", 1.363, 4.004, 23.066], ["Rh", 4.036, 1.333, 23.066], ["Rh", 6.711, 1.332, 23.068], ["Rh", 1.361, 1.329, 23.068]]}, "run_times": ["r²SCAN relaxation of a bulk crystal, in our DFT code, 2 runs (1 atoms): 6 to 7 s each on 8 vCPUs (AMD EPYC).", "r²SCAN relaxation of the bulk crystals on their common plane lattice, in our DFT code (1 atoms): 12 s on 16 vCPUs (AMD EPYC).", "search for the stack's forms with the learned potentials PET-MAD-XS and PET-MAD, 2 runs (115 atoms): 416 to 470 s each on 16 vCPUs (AMD EPYC).", "r²SCAN relaxation of the stack, in our DFT code, 6 runs (114 to 116 atoms): 12 to 19 s each on one H200.", "r²SCAN single point of a strained bulk crystal, in our DFT code (1 atoms): 14 s on 16 vCPUs (AMD EPYC).", "r²SCAN single point, in our DFT code, 4 runs (45 to 115 atoms): 26 to 111 s each on one H200.", "r²SCAN relaxation of one of the parted halves, in our DFT code, 2 runs (45 to 70 atoms): 7 to 8 s each on one H200.", "PBEsol relaxation of a bulk crystal, in our DFT code, 2 runs (1 atoms): 6 s each on 8 vCPUs (AMD EPYC).", "PBEsol single point, in our DFT code, 3 runs (45 to 115 atoms): 13 to 23 s each on one H200.", "RPBE relaxation of a bulk crystal, in our DFT code, 2 runs (1 atoms): 6 to 10 s each on 8 vCPUs (AMD EPYC).", "RPBE single point, in our DFT code, 3 runs (45 to 115 atoms): 17 to 25 s each on one H200.", "r²SCAN transmission in our DFT code, 4 runs (218 to 219 atoms): 91 to 550 s each on one H200.", "PBEsol transmission in our DFT code, 2 runs (219 atoms): 75 to 240 s each on one H200.", "LAK transmission in our DFT code (219 atoms): 116 s on one H200."]}